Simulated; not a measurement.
{"formula": "Ta2Pt3S8", "space_group": "Pbam", "property": "Seebeck coefficient against doping and temperature", "of": {"carriers": "electrons"}, "method": {"name": "Boltzmann equation at a constant relaxation time, on r²SCAN's bands with spin–orbit coupling", "program": "The DFT code and BoltzTraP2 26.3.1", "known_error": "In our tests on 18 doped crystals with gaps under 1 eV in r²SCAN, it missed 76 measured coefficients by 24 μV/K in the median, and nine in ten by under 100. Our checks add no k-points between the lines that a note describes, so a value can occasionally be off by several times what they show, above all where many bands cross near an edge, as in a supercell."}, "notes": ["Each mass is that of one parabolic band with as many electrons and the same conductivity or Seebeck coefficient. Those are of the electrons alone, and count the undoped crystal's own among them.", "While one sign of carrier conducts, the coefficient depends on how the relaxation time changes with energy, and not on its length. The second set of values has scattering in proportion to the density of states, which in doped crystals missed measurements by more, nearly always falling short, and sometimes had the wrong sign.", "The highest power factor is sought among the dopings of 10¹⁷ to 10²¹ per cm³ that give the coefficient the carriers' own sign, and leave the Fermi level within 0.5 eV of the gap.", "Doping only moves the Fermi level in the static crystal's bands, which is crude at 10²¹ per cm³. Phonon drag and polarons are left out, and whether the crystal can be so doped or so heated isn't calculated."], "caution": "Some of these results are doubtful; see the notes after them.", "values": {"net_doping_per_cm3": [1e+18, 1e+19, 1e+20, 1e+21], "seebeck_coefficient_microvolt_per_K": {"300 K": [-521, -327, -156, -29], "600 K": [-616, -421, -229, -58], "900 K": [-404, -452, -268, -83]}, "seebeck_coefficient_with_scattering_by_density_of_states_microvolt_per_K": {"300 K": [-448, -254, -94, -28], "600 K": [-562, -367, -187, -49], "900 K": [-422, -418, -237, -63]}, "seebeck_coefficient_by_axis_microvolt_per_K": {"a": {"300 K": [-492, -297, -134, -77], "600 K": [-652, -474, -298, -123], "900 K": [-71, -499, -357, -151]}, "b": {"300 K": [-482, -286, -108, -69], "600 K": [-572, -386, -202, -105], "900 K": [null, -410, -276, -130]}, "c": {"300 K": [-527, -332, -160, -21], "600 K": [-617, -420, -227, -45], "900 K": [-493, -450, -260, -67]}}, "conductivity_over_relaxation_time_1e18_per_ohm_m_s": {"300 K": [0.046, 0.45, 4.2, 32], "600 K": [0.04, 0.39, 3.8, 31], "900 K": [0.094, 0.37, 3.5, 29]}, "conductivity_over_relaxation_time_by_axis_1e18_per_ohm_m_s": {"a": {"300 K": [0.0069, 0.067, 0.52, 11], "600 K": [0.0062, 0.061, 0.6, 12], "900 K": [0.032, 0.083, 0.81, 13]}, "b": {"300 K": [0.011, 0.1, 0.79, 4.3], "600 K": [0.0066, 0.065, 0.56, 4.8], "900 K": [0.023, 0.058, 0.51, 5.2]}, "c": {"300 K": [0.12, 1.2, 11, 80], "600 K": [0.11, 1.1, 10, 76], "900 K": [0.23, 0.97, 9.2, 70]}}, "undoped_seebeck_coefficient_microvolt_per_K": {"600 K": -364, "900 K": -314}, "undoped_seebeck_coefficient_with_scattering_by_density_of_states_microvolt_per_K": {"600 K": -414, "900 K": -360}, "undoped_seebeck_coefficient_by_axis_microvolt_per_K": {"a": {"600 K": 397, "900 K": 102}, "b": {"600 K": 269, "900 K": 172}, "c": {"600 K": -596, "900 K": -453}}, "undoped_conductivity_over_relaxation_time_1e18_per_ohm_m_s": {"600 K": 0.0034, "900 K": 0.078}, "undoped_conductivity_over_relaxation_time_by_axis_1e18_per_ohm_m_s": {"a": {"600 K": 0.0014, "900 K": 0.032}, "b": {"600 K": 0.0011, "900 K": 0.024}, "c": {"600 K": 0.0076, "900 K": 0.18}}, "undoped_carriers_of_each_sign_per_cm3": {"600 K": 6.1e+16, "900 K": 1.7e+18}, "fermi_level_above_the_conduction_band_bottom_eV": {"300 K": [-0.09, -0.03, 0.05, 0.25], "600 K": [-0.24, -0.12, 0.01, 0.25], "900 K": [-0.35, -0.23, -0.05, 0.24]}, "conductivity_mass_in_electron_masses": {"300 K": [0.62, 0.62, 0.67, 0.89], "600 K": [0.71, 0.72, 0.74, 0.91], "900 K": [0.79, 0.79, 0.81, 0.96]}, "seebeck_mass_in_electron_masses": {"300 K": [1.2, 1.3, 1.4, 0.97], "600 K": [1.3, 1.3, 1.3, 0.99], "900 K": [1.2, 1.2, 1.2, 0.97]}, "highest_power_factor_over_relaxation_time_1e10_W_per_m_K2_s": {"300 K": 11, "600 K": 23, "900 K": 32}, "doping_at_that_power_factor_per_cm3": {"300 K": 2e+20, "600 K": 2e+20, "900 K": 3e+20}, "seebeck_coefficient_at_that_power_factor_microvolt_per_K": {"300 K": -128, "600 K": -163, "900 K": -173}, "gap_of_these_bands_eV": 0.8}, "structure": {"cell": {"a": 10.618, "b": 14.634, "c": 3.46}, "sites": [["Pt", "2a", 0, 0, 0], ["Pt", "4g", 0.1416, 0.2751, 0], ["Ta", "4h", 0.199, 0.8761, 0.5], ["S", "4g", 0.0321, 0.8427, 0], ["S", "4g", 0.2204, 0.9982, 0], ["S", "4h", 0.0703, 0.372, 0.5], ["S", "4h", 0.2362, 0.7107, 0.5]], "relaxed_in": "r²SCAN", "starting_structure": "a calculated one from the Materials Project"}, "ground_state": {"method": "r²SCAN", "program": "dft", "energy_above_hull_meV_per_atom": 0, "magnetic_order": "none"}, "notes_on_the_results": {"notes": ["The undoped crystal's own electrons and holes change the coefficient by 10 μV/K or more up to 10¹⁹ per cm³ at 900 K, and the second set's often at heavier doping and lower temperature too. Those values hang on the gap, and on giving electrons and holes the same relaxation time. r²SCAN usually makes a gap too narrow.", "The bands have a gap of 0.80 eV, against a gap of 0.89 eV without spin–orbit coupling.", "The sums count the calculated bands' states within 1.2 eV of the band edges, with BoltzTraP2's limit on the Fermi function's argument (fd._FD_XMAX) set to 60. For the second set, our script finds the mean squared velocity at each energy in bins of 0.005 meV, on up to eight randomly shifted k-meshes.", "BoltzTraP2 interpolated the bands from 666 k-points that symmetry leaves distinct, and misses further points near the edges by about 1 meV. The crystal's lattice planes lie up to 14.6 Å apart, so each k-point near a band edge was put on a line of 16 across the zone, at right angles to those planes. As a check, the sums were repeated with lines of half as many, and with a Fourier series that is smoother from one line to the next, each time with other random shifts. That changes the given tables of Seebeck coefficients and conductivities by 5% or less, with a coefficient's size taken as at least 86 μV/K and at most 500. Any that it changes by over 5%, or doesn't give, is null, as is an axis's coefficient wherever its conductivity is. So is any mass or power factor that rests on one, or itself changes by over 10%, or whose best doping isn't settled.", "The undoped values hang on the gap, and the coefficient above all on the assumption that electrons and holes have the same relaxation time. At 600 K they hold only for a perfect crystal, since a real one's defects can outnumber so few carriers. At 300 K so few carriers cross the gap that they aren't given.", "The values without an axis are for grains of all orientations side by side. It can conduct under 5% as well along a as it does at best, so the coefficient there is of little use, and a few carriers of the other sign can set it.", "The remaining notes are on the crystal's structure and ground state.", "At its size, the gap in r²SCAN is typically 20 to 40% too narrow, by our tests, and can be under half the real one."]}, "run_times": {"this_property": ["r²SCAN+SOC single point with band energies, 3 runs (26 atoms, 42 k-points): from 34 s (bands at 24 k-points) to 2.0 min (bands at 89 k-points) on 16 vCPUs (AMD EPYC), summing to 4.2 min.", "r²SCAN+SOC single point with band energies, 4 runs (26 atoms, 42 k-points): from 1.8 min (bands at 124 k-points) to 5.6 min (bands at 125 k-points) on 16 vCPUs (Intel Xeon), summing to 14 min.", "BoltzTraP2, band interpolation and Boltzmann transport, 3 runs (26 atoms, 18 bands): from 17 s (355 irreducible k-points) to 31 s (666 irreducible k-points) on 4 vCPUs (Intel Xeon), summing to 76 s.", "Together these used 5.0 vCPU-hours."]}}